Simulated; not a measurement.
{"formula": "Ag2VO2(PO4)", "space_group": "C2/m", "property": "dielectric response", "method": {"name": "r²SCAN perturbation theory, at 0 K", "program": "dft", "known_error": "In our tests against measurements, in r²SCAN, electronic permittivities under 5, in transition metals' compounds, were typically 10% off (4 crystals), and static ones under 20 were 4% off (85, mostly measured at room temperature)."}, "notes": ["The indices and the reflectance, at normal incidence, hold well below the gap and above the vibrations, and the polarisability is by Clausius and Mossotti's relation. A single permittivity is a mean over directions, and the single index and the reflectance follow from the mean electronic permittivity. The principal indices are listed lowest first, and the birefringence is their spread.", "Tensors have x along a and y in the plane of a and b, and a Born tensor is that of the atom at its site's listed position, with a row for each direction of the field. An element's sites are numbered in the structure's order.", "The listed frequencies are harmonic, at Γ and transverse, with each degenerate set given once, and a negative one is imaginary. Stability away from Γ wasn't calculated.", "The remaining notes are on the crystal's structure and ground state.", "r²SCAN puts Cu's and Ag's filled d levels too high, so such a compound's gap is typically 0.8 to 1.5 eV too narrow, and can close."], "caution": "Some of these results are doubtful; see the notes after them.", "structure": {"cell": {"a": 12.331, "b": 6.251, "c": 6.332, "beta": 90.43}, "sites": [["Ag", "8j", 0.1184, 0.2443, 0.1167], ["V", "4i", 0.3838, 0, 0.4111], ["P", "4i", 0.1523, 0, 0.6488], ["O", "4i", 0.0945, 0, 0.8614], ["O", "4i", 0.2769, 0, 0.678], ["O", "4i", 0.2979, 0, 0.2153], ["O", "4i", 0.4934, 0, 0.7062], ["O", "8j", 0.1186, 0.1983, 0.519]], "relaxed_in": "r²SCAN", "starting_structure": "a measured one from the Crystallography Open Database"}, "values": {"static_permittivity": 17.4, "electronic_permittivity": 4.59, "ionic_permittivity": 12.8, "refractive_index": 2.14, "principal_refractive_indices": [2.045, 2.143, 2.236], "birefringence": 0.191, "reflectance_below_the_gap": 0.132, "electronic_polarisability_Å3_per_formula_unit": 15.9, "static_permittivity_tensor": [[28.2, 0, 0.44], [0, 15.4, 0], [0.44, 0, 8.57]], "electronic_permittivity_tensor": [[5.0, 0, -0.03], [0, 4.59, 0], [-0.03, 0, 4.18]], "born_charges_e": [{"site": "Ag", "mean": 1.31, "tensor": [[1.16, -0.02, 0.12], [0.13, 1.23, 0.26], [0.1, 0.26, 1.53]]}, {"site": "V", "mean": 4.6, "tensor": [[5.58, 0, 0.15], [0, 5.21, 0], [0.33, 0, 3.01]]}, {"site": "P", "mean": 4.33, "tensor": [[4.57, 0, 0.27], [0, 5.2, 0], [-0.91, 0, 3.23]]}, {"site": "O1", "mean": -1.82, "tensor": [[-1.54, 0, 0.43], [0, -1.6, 0], [0.68, 0, -2.32]]}, {"site": "O2", "mean": -2.1, "tensor": [[-3.34, 0, 0.18], [0, -1.43, 0], [0.65, 0, -1.53]]}, {"site": "O3", "mean": -1.54, "tensor": [[-2.07, 0, -1.34], [0, -0.94, 0], [-0.88, 0, -1.61]]}, {"site": "O4", "mean": -1.77, "tensor": [[-3.22, 0, 0.47], [0, -1.01, 0], [-0.01, 0, -1.08]]}, {"site": "O5", "mean": -2.16, "tensor": [[-1.15, 0.79, -0.19], [0.49, -3.94, 0.5], [-0.03, 0.22, -1.38]]}], "infrared_active_frequencies_cm-1": [19, 35, 53, 64, 130, 132, 165, 199, 214, 258, 263, 295, 324, 346, 393, 416, 430, 446, 521, 577, 620, 756, 906, 958, 973, 1025, 1038], "permittivity_that_each_adds": [0.52, 0.92, 5.77, 0.78, 0.04, 0.94, 0.29, 0.04, 0.2, 0.12, 0.02, 0.11, 0.74, 0.18, 0.79, 0.07, 0.05, 0.01, 0.08, 0.0, 0.09, 0.44, 0.06, 0.02, 0.3, 0.13, 0.09], "other_optical_frequencies_cm-1": [-6, 24, 35, 56, 69, 97, 126, 161, 171, 190, 201, 202, 233, 247, 266, 331, 338, 394, 409, 466, 481, 544, 575, 608, 791, 917, 958, 971, 991, 1063], "highest_polar_longitudinal_frequency_cm-1": 1080}, "ground_state": {"method": "r²SCAN", "program": "dft", "energy_above_hull_meV_per_atom": 0, "magnetic_order": "none"}, "notes_on_the_results": {"notes": ["Of the 12.8 that the ions add to the mean permittivity, 5.77 comes from the vibration at 53 cm⁻¹ (kinetic energy 45% Ag, 36% O and 11% V).", "The lowest optical vibration's kinetic energy is 97% Ag, and the highest one's 60% O and 39% P.", "The lowest frequency is too near zero to tell whether the crystal would distort, since for such a vibration a real one under 20 cm⁻¹ can't be told from an imaginary one.", "The structure's symmetry forbids piezoelectricity."]}, "run_times": {"this_property": ["r²SCAN DFPT Γ-point phonons, permittivity and Born charges with their ground state (20 atoms, 72 k-points, further k-points of its own for the field's response): 73 s on 16 vCPUs (AMD EPYC).", "r²SCAN DFPT Γ-point phonons with their ground state (20 atoms, 240 k-points): 2.1 min on 16 vCPUs (AMD EPYC).", "Together these used 54 vCPU-minutes."]}}